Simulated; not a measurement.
{"formula": "PrScO3", "space_group": "Pnma", "property": "the electronic and static permittivities, Born charges and optical vibrations at Γ", "method": {"name": "the dielectric response, starting from the crystal as relaxed in LDA", "program": "our DFT code", "run_in": "LDA", "as_run": ["Our DFT code calculated the response to a field and the vibrations at Γ by perturbation theory in LDA, for the relaxed crystal."], "by_quantity": ["birefringence: LDA, of the electrons alone, at long wavelengths; in size", "refractive index: LDA, of the electrons alone, at long wavelengths"], "in_general": "Perturbation theory gives the electronic permittivity and, except in most magnets, the Born charges. Where it can't take the ground state's functional, another stands in. Harmonic vibrations give the ions' part. Against measurements, r²SCAN's electronic permittivity was typically 5% off (HSE06's 2%), at worst 31% high or 66% low, and the top frequency 3%. Across 120 crystals, r²SCAN's static permittivity was typically 4% off below 20, and 21% above. Our DFT code gives the electrons' response and force constants. A repeat uses VASP. Our own scripts take slopes where runs give only forces or Berry phases, impose symmetry and sum rules, find the modes, and apply Gonze and Lee's formulas.", "caveats": ["Our PAW files hold the 4f electrons of Pr in the core, as those of a trivalent ion, so its 4f moments and levels are left out unless a method treats that shell by name."]}, "notes": ["Our DFT code calculated the response to a field and the vibrations at Γ by perturbation theory in LDA, for the relaxed crystal."], "values": {"electronic_permittivity": 5.0, "static_permittivity": 23.6, "refractive_index": 2.237, "birefringence": 0.058, "lowest_optical_vibration_at_Γ_in_cm⁻¹": 93, "highest_vibration_at_Γ_without_the_longitudinal_shift_in_cm⁻¹": 682, "highest_vibration_at_Γ_with_the_longitudinal_shift_in_cm⁻¹": 682}, "structure": {"cell": {"a": 5.734, "b": 7.925, "c": 5.538}, "sites": [["Pr", "4c", 0.055, 0.25, 0.4852], ["Sc", "4a", 0, 0, 0], ["O", "4c", 0.4644, 0.25, 0.6028], ["O", "8d", 0.2026, 0.5547, 0.7018]], "relaxed_in": "LDA", "starting_structure": "a measured one from the Crystallography Open Database"}, "notes_on_the_results": {"notes": ["Electronic permittivity ε∞, with the ions held: 5.05 along a, 4.85 along b and 5.11 along c, with a mean of 5.00. Well below the gap and above the vibrations, the mean gives a refractive index of 2.237, and the birefringence is 0.058.", "Born charges in e, as means over directions: Pr +4.01 (principal values +3.69, +3.96 and +4.37), Sc +4.07, O1 −2.72 (principal values −3.24, −2.89 and −2.02), O2 −2.68 (principal values −3.36, −2.48 and −2.20).", "Static permittivity, with the ions free and the cell held: 22.0 along a, 23.2 along b and 25.5 along c, with a mean of 23.6. Of the 18.6 that the ions add to the mean, 3.41 comes from the vibration at 176 cm⁻¹ (kinetic energy 55% O, 30% Pr and 15% Sc), 3.02 from that at 162 cm⁻¹ (64% O, 22% Pr and 15% Sc) and 1.77 from that at 204 cm⁻¹ (37% O, 36% Pr and 27% Sc). The lowest vibration that adds 0.1 or more is at 111 cm⁻¹ (82% Pr and 13% Sc), and adds 0.15. The polar vibrations' mean frequency, weighted by what each adds and taken over inverse squares, is 221 cm⁻¹.", "Optical vibrations at Γ, without the longitudinal shift, run from 93 to 682 cm⁻¹, and number 57. The lowest one's kinetic energy is 82% Pr and 13% O, and the highest one's 100% O. With the field that a long polar wave brings, the polar vibrations reach 664 cm⁻¹ at most, so the highest frequency is still the 682 of one that isn't polar."]}, "run_times": {"this_calculation": ["Our DFT code, LDA DFPT Γ-point phonons, permittivity and Born charges with their ground state (20 atoms, 36 k-points, 144-point k-mesh for the field's response in a reduced basis): 74 s on 16 vCPUs (AMD EPYC)."]}}